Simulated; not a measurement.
{"formula": "CePt", "space_group": "Cmcm", "property": "an error bar on a formation energy", "method": {"name": "BEEF-vdW's ensemble, starting from the crystal as relaxed in r²SCAN", "program": "VASP 6.6.1", "settings": {"compare": "elements"}, "run_in": "BEEF-vdW", "as_run": ["Energies in BEEF-vdW, by VASP. Each spread is one standard deviation over its ensemble of functionals, with the structures and densities held.", "The crystal was relaxed again in BEEF-vdW, from its ground state's magnetic order, and its volume grew by 3.3%."], "by_quantity": ["formation energy: BEEF-vdW, with its ensemble's spread"], "in_general": "The crystal, its elements and competing phases are relaxed in BEEF-vdW, a trained functional with an ensemble of variants (Wellendorff et al., 2012). Of our 124 nonmagnetic compounds, 65% had a measured enthalpy within one spread. BEEF-vdW's formation enthalpies were 0.18 eV per atom too shallow for insulators, 0.12 for carbides, nitrides and borides, and about right for intermetallics. The spread misses errors that all variants share, as in NiO. VASP gives the energies, their parts, forces and stresses, and ASE makes the ensemble's members from the parts. Our own scripts step the structures to their minima, take differences between phases, and work out the members' spread and shares."}, "notes": ["Energies in BEEF-vdW, by VASP. Each spread is one standard deviation over its ensemble of functionals, with the structures and densities held.", "It wasn't set against any competing phase.", "All the ensemble's functionals are GGAs, so its spread leaves out what a U or exact exchange would do to d or f electrons with moments. Our 124 test compounds had no moments."], "values": {"formation_energy_in_BEEF-vdW_in_eV_per_atom": -1.113, "spread_of_the_formation_energy_over_BEEF-vdW's_ensemble_in_eV_per_atom": 0.202}, "structure": {"cell": {"a": 3.899, "b": 11.183, "c": 4.423}, "sites": [["Ce", "4c", 0, 0.1367, 0.25], ["Pt", "4c", 0, 0.4077, 0.25]], "relaxed_in": "r²SCAN", "starting_structure": "a measured one from the Crystallography Open Database"}, "notes_on_the_results": {"notes": ["The crystal was relaxed again in BEEF-vdW, from its ground state's magnetic order, and its volume grew by 3.3%.", "Formation energy: −1.113 eV per atom, with a spread of 0.202, from fcc Ce (space group Fm-3m) and fcc Pt (space group Fm-3m, ferromagnetic in BEEF-vdW, unlike the real metal)."], "on_the_method": {"uncertainty_of_the_calculation": {"formation energy": "0.2 eV per atom"}}}, "run_times": {"this_calculation": ["VASP, BEEF-vdW single point (4 atoms, 48 k-points, spin-polarised, light settings): 96 s on 16 vCPUs (Intel Xeon).", "The learned potential PET-OMat, finite-difference Hessian to precondition DFT's relaxation, 4 runs (4 atoms): 10 to 15 s each on 4 vCPUs (AMD EPYC), summing to 48 s.", "VASP, BEEF-vdW relaxation, 4 runs (4 atoms): from 3.4 min (200 k-points, 4 steps) to 49 min (1,152 k-points, spin-polarised, 5 steps) on 16 vCPUs, summing to 75 min.", "VASP, BEEF-vdW single point with its error ensemble, 3 runs: from 17 s (1 atom, 16×16×16 k-mesh) to 17 min (4 atoms, 1,152 k-points, spin-polarised) on 16 vCPUs, summing to 18 min.", "Together these used 25 vCPU-hours."]}}